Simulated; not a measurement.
{"property": "core-level binding energies and their shifts (XPS)", "surface": "bare Si(100), with buckled dimers (p(2×2))", "species": "SiH4 (silane), after a reaction on the surface. It is split into SiH3 (bonded to the surface's Si) and H (bonded to the surface's Si). Within the adsorbate 1 Si–H bond opened.", "series": ["Core levels of the products of the adsorption of the hydrides of Si, P, S and Cl on bare Si(100), with buckled dimers (p(2×2)), changing the element", "Core levels of the products of the adsorption of the chlorosilanes on bare Si(100), with buckled dimers (p(2×2)), changing the number of Cl", "Core levels of the products of the adsorption of the methylsilanes on bare Si(100), with buckled dimers (p(2×2)), changing the number of methyl groups", "Core levels of the products of the adsorption of the dimethylaminosilanes on bare Si(100), with buckled dimers (p(2×2)), changing the number of amino groups", "Core levels of the products of the adsorption of SiHx on bare Si(100), with buckled dimers (p(2×2)), changing the number of H", "Core levels of the products of the adsorption of the compounds SiX4 on bare Si(100), with buckled dimers (p(2×2)), changing the ligands", "Core levels of the products of the adsorption of the compounds MH4 on bare Si(100), with buckled dimers (p(2×2)), changing the central atom M", "Core levels of the products of the adsorption of SiH4 on the bare (100) faces of group IV, changing the crystal", "Core levels of the products of the adsorption of SiH4 on Si(100), changing how the surface is ended"], "slab": "The slab was cut from the bulk crystal, with 7 atomic layers and an H-capped back. The lowest 2 layers and their H are held. Here its cell has 57 Si and 20 H in all, on 1.18 nm², which makes 0.85 of the added species per nm². The p(2×2) buckling stands in for the real face's closely related c(4×2).", "definition": "A binding energy is the energy that takes one electron out of that atom's core shell, with the other electrons relaxed and the nuclei held, as in the main line of an X-ray photoelectron spectrum (XPS). It counts from the clean face's vacuum level, with the substrate's own lines held where they are on the clean face, as spectra are aligned in practice. A measured spectrum counts from the sample's Fermi level, and so lies several eV lower, so it's the distances between the lines here, the substrate's included, that compare with one. A shift is this line less the other, so that a positive one is a higher binding energy. Its initial-state part is the change in the depth of the shell's Kohn–Sham level without a hole, and its final-state part is the rest, which is negative where the hole is better screened. Satellites, multiplets and vibrations are left out.", "method": "Plane-wave PAW DFT in VASP 6.6.1, in r²SCAN, HSE06 and PBEsol, all on that one structure, with a cutoff of 450 eV, real-space projectors, Gaussian smearing of 0.05 eV, a shifted 2×2 mesh, and the Coulomb kernel cut off across the vacuum. The PAW files are Si_GW and H. Each energy is the difference of two self-consistent total energies, with and without the hole (ΔSCF). The hole is spherical and has no spin, and the rest of the core is frozen. The runs have no spin. The electron leaves the slab. Our own classical correction turns the thin slab, with a hole in every cell, into a thick solid with one hole. It treats the hole as a charge in a layered dielectric (after Komsa and Pasquarello, Phys. Rev. Lett. 110, 095505, 2013), whose permittivity is the slab's own answer to a field in r²SCAN. With a hole the bands' fillings are held, with few or no empty bands, so VASP's warnings of too few bands and of their order are expected. The energy is minimised until a step gains under 3 meV, or for at most 16 steps (twice, if those still gain over 30), in PBEsol from the ground state's orbitals, and then in each other functional from the last one's. That aims at the state which grows out of the ground state, though where the hole pulls an empty level down, electrons can drift into it. HSE06 took one point of that mesh, plus r²SCAN's change from there to the whole mesh. Charges are Bader's, from critic2, and count the hole's own. They're only a rough guide to a shift, since a hole makes its atom's basin swell, and the border between two atoms of one element moves easily. So a species' gain of Bader electrons overstates what the hole draws from the slab, most of all where its atom is bonded to the surface. A bond here is a distance within about 0.4 Å of the sum of two covalent radii. For H that is 0.3 Å, so a line's fragment may be named without an H that bridges to the surface.", "scale": "The calculation gives only differences, so each functional is made to match one measured line of each element, which no shift depends on: Si 2p3/2 at 107.1 eV in SiH4 gas (our estimate from the 107.3 eV that Ozaki et al., 2016 give for Si 2p, which we take for the doublet's centre).", "known_errors": "Our lab check was on bare and ended faces of Si, Ge, diamond and SiC, small organic molecules on Si and Ge, and bare III–V faces. r²SCAN missed 31 measured shifts between two lines of one element in one sample by 0.12 eV on average, or 25% of their mean size (HSE06 by 0.12 eV and PBEsol by 0.14 eV), and by 0.6 at most, and had the right sign in 24 of the 25 of 0.2 eV or more. It missed 6 distances between lines of unlike elements by 0.17 eV on average, or 0.06% (HSE06 by 0.16 eV and PBEsol by 0.24 eV), and by 0.3 at most. In a change of those from one species or surface to another it missed by 0.23 eV, or 25% of the changes' mean size. That met our own marks. It had no case like this one, with such a species on this sort of substrate, so these values' errors may be larger. On the molecules by which we chose the PAW files, r²SCAN's shifts differed on average from those of all-electron PySCF, whose whole core relaxes, by 0.18 eV for Si (7%; 6 molecules; 0.11 eV in the final-state part alone). In tests on a few insulators and semiconductors, a line moved by 0.03 eV on average and 0.16 at most with the holes twice as far apart, at the same coverage (21 holes, in PBEsol); by 0.03 eV on average and 0.10 at most with a thicker slab (9 holes, in PBEsol); by 0.01 eV on average and 0.08 at most with a finer k-mesh (15 holes, in PBEsol); by 0.03 eV on average and 0.13 at most with a cutoff of 600 eV and exact projectors (9 holes, in r²SCAN). No shift of a surface species from a free molecule was checked against measurements, and such a one also has the error of the face's vacuum level. The lines are for this coverage, and include the field of the species in the other cells. In three PBEsol tests outside metals, a quarter of the coverage moved a line by 0.14 to 0.37 eV, or 14 to 27% of the species' change to the vacuum level. A line also depends on its structure: bonds 0.02 Å shorter moved one molecule's Hf 4f by 0.22 eV.", "substrate": {"about": "Its own lines are of a hole on one atom near the clean slab's middle, which is only 4 Å under its outermost atoms, moved by their initial-state shifts to the mean of that element's atoms there.", "binding_energy_eV": {"Si 2p3/2": {"r²SCAN": 104.24, "HSE06": 104.29, "PBEsol": 104.34}}, "standard_deviation_of_those_atoms'_levels_in_r²SCAN_eV": {"Si": 0.17}, "electronic_permittivity_in_the_slab's_middle_in_r²SCAN": 12.8, "change_of_the_vacuum_level_from_the_clean_face's_in_r²SCAN_eV": -0.17}, "lines": [{"line": "Si 2p3/2", "atom": "Si1", "which_is": "Si in SiH3, bonded to 3 H, and to Si of the surface", "atoms_like_it_with_itself": 1, "bond_lengths_ang": {"H": [1.48, 1.49, 1.49], "surface Si": [2.34]}, "height_over_the_clean_face's_outermost_heavy_atom_ang": 1.9, "binding_energy_eV": {"r²SCAN": 105.26, "HSE06": 105.29, "PBEsol": 105.2}, "shifts": [{"from": "the substrate's own line", "eV": {"r²SCAN": 1.01, "HSE06": 1.0, "PBEsol": 0.86}, "initial-state_part_in_r²SCAN_eV": -0.15, "final-state_part_in_r²SCAN_eV": 1.16}, {"from": "free SiH4's Si bonded to 4 H", "eV": {"r²SCAN": -1.84, "HSE06": -1.81, "PBEsol": -1.9}, "initial-state_part_in_r²SCAN_eV": 0.67, "final-state_part_in_r²SCAN_eV": -2.51}], "in_r²SCAN": {"bader_charge_without_and_with_the_hole_e": [2.0, 0.84], "species'_gain_of_bader_electrons_with_the_hole": 0.93, "correction_for_the_hole's_images_already_included_eV": 2.71}}, {"line": "Si 2p3/2", "atom": "Si2", "which_is": "surface Si bonded to 3 Si, and to Si of the species", "atoms_like_it_with_itself": 1, "bond_lengths_ang": {"Si": [2.36, 2.36, 2.38], "species Si": [2.34]}, "height_over_the_clean_face's_outermost_heavy_atom_ang": -0.3, "binding_energy_eV": {"r²SCAN": 104.43, "HSE06": 104.53, "PBEsol": 104.51}, "shifts": [{"from": "the substrate's own line", "eV": {"r²SCAN": 0.19, "HSE06": 0.23, "PBEsol": 0.17}, "initial-state_part_in_r²SCAN_eV": 0.1, "final-state_part_in_r²SCAN_eV": 0.09}], "in_r²SCAN": {"bader_charge_without_and_with_the_hole_e": [-0.04, -1.5], "correction_for_the_hole's_images_already_included_eV": 2.37}}, {"line": "Si 2p3/2", "atom": "Si3", "which_is": "surface Si bonded to H and 3 Si", "atoms_like_it_with_itself": 1, "bond_lengths_ang": {"H": [1.49], "Si": [2.36, 2.36, 2.44]}, "height_over_the_clean_face's_outermost_heavy_atom_ang": -0.2, "binding_energy_eV": {"r²SCAN": 104.17, "HSE06": 104.19, "PBEsol": 104.26}, "shifts": [{"from": "the substrate's own line", "eV": {"r²SCAN": -0.07, "HSE06": -0.1, "PBEsol": -0.08}, "initial-state_part_in_r²SCAN_eV": -0.23, "final-state_part_in_r²SCAN_eV": 0.16}], "in_r²SCAN": {"bader_charge_without_and_with_the_hole_e": [0.64, -0.65], "correction_for_the_hole's_images_already_included_eV": 2.31}}], "agreement_of_the_functionals": {"shifts_whose_sign_they_agree_on": 3, "shifts_whose_sign_they_disagree_on": 0, "other_shifts_within_0.1_eV_of_zero_in_one_or_more": 1, "their_mean_span": "0.09 eV, or 11% of the shifts' mean size"}, "clean_face's_top_atoms'_binding_energies_in_r²SCAN_eV": ["Si bonded to 3 Si, 0.0 Å deep: 103.74", "Si bonded to 4 Si, 1.5 Å deep: 104.27", "Si bonded to 3 Si, 0.7 Å deep: 104.46"], "structure": {"about": "In Å, with z along the outward normal. The atoms with lines are numbered, and the rest of the species and the slab's nearest atoms follow.", "cell_ang": [[10.872, 0.0, 0.0], [0.0, 10.872, 0.0], [0.0, 0.0, 22.0]], "atoms": ["Si1 0.00 0.00 0.00", "Si2 0.34 -0.52 -2.25", "Si3 -2.33 -3.28 -2.19", "H -0.44 -1.20 0.75", "H 1.26 0.52 0.59", "H -1.05 1.05 0.08", "H -2.77 -2.82 -0.84", "Si -1.47 -1.47 -3.43", "Si 1.25 1.27 -3.48", "Si -4.14 -4.21 -3.40", "Si 1.99 -2.19 -2.68", "Si -0.62 -5.01 -1.94", "Si -0.13 -2.71 -4.90", "Si -2.87 -5.44 -4.92", "Si 2.58 -0.03 -4.96"]}, "run_times": ["the ground state of a slab in VASP, in PBEsol and then r²SCAN, with its answer to a field (77 atoms): 399 s on 16 vCPUs (AMD EPYC).", "the ground state of a slab in VASP, in PBEsol and then r²SCAN and then HSE06 (77 atoms): 384 s on 16 vCPUs (AMD EPYC).", "a core hole of a slab in VASP, in PBEsol and then r²SCAN, 3 runs (77 atoms): 185 to 250 s each on 16 vCPUs (AMD EPYC, Intel Xeon).", "a core hole of a slab in VASP, in PBEsol and then r²SCAN and then HSE06, 3 runs (77 atoms): 207 to 270 s each on 16 vCPUs (AMD EPYC, Intel Xeon)."]}